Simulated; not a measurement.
{"formula": "Ta2FeB2", "space_group": "Cmmm", "property": "magnetic ground state among collinear orders", "method": {"name": "r²SCAN", "program": "dft", "known_error": "On metals of V to Ni other than oxides and halides in our tests, it told rightly whether a magnet has a net moment or is an antiferromagnet in 82 of 96, made strong magnets' net moments 14% too large on average, and gave moments to 13 of 22 that have no magnetic order. Its competing phases and elements may have used any of our builds. Put on one zero, their energies agreed within 0.13 meV per atom in nine of ten, but about one magnetic run in fifty ended in another state."}, "notes": ["The moments are spins alone, and a site's is that within a sphere whose radius is about 0.4 of its atom's shortest bond.", "The values with spin–orbit coupling rest on a further run, with no atom moved and the spins started along c. All the others leave it out.", "r²SCAN puts the magnetic metals Cr, Fe and Co too low in energy beside many of their compounds, so one that has been made can seem unstable, most of all where that element is among its competing phases.", "Plain r²SCAN's moments in the antiferromagnetic metals that we tested were about right where the measured ones are large, but 1 to 2 μB too high where those are about 2 μB or less. Plain r²SCAN also gives moments, small or large, to many metals that have no magnetic order."], "caution": "Some of these results are doubtful; see the notes after them.", "values": {"magnetic_order": "antiferromagnetic", "kind_of_order_is_decided_in_this_method": false, "net_moment_μB_per_formula_unit": 0.0, "site_moments_μB": {"Fe": [2.17, -2.17]}, "with_spin_orbit": {"sizes_of_spin_moments_μB": {"Fe": 2.16}}, "without_it_on_the_same_k_points": {"sizes_of_spin_moments_μB": {"Fe": 2.16}}, "list_of_orders": [{"order": "parallel spins", "energy_meV_per_magnetic_atom": 0}, {"order": "the ground state's order (spins opposed in all of the Fe–Fe pairs at 3.08 Å, none at 3.24 Å and half at 5.88 Å)", "energy_meV_per_magnetic_atom": 0.7}, {"order": "spins opposed in half of the Fe–Fe pairs at 3.08 Å, none at 3.24 Å and 3/4 at 5.88 Å", "energy_meV_per_magnetic_atom": 15.2}, {"order": "spins opposed in half of the Fe–Fe pairs at 3.08 Å, none at 3.24 Å and 1/4 at 5.88 Å", "energy_meV_per_magnetic_atom": 20}]}, "structure": {"cell": {"a": 3.072, "b": 11.373, "c": 3.242}, "sites": [["Ta", "4i", 0, 0.135, 0], ["Fe", "2c", 0.5, 0, 0.5], ["B", "4j", 0, 0.2921, 0.5]], "relaxed_in": "r²SCAN", "starting_structure": "a calculated one from the Open Quantum Materials Database"}, "ground_state": {"method": "r²SCAN", "program": "dft", "energy_above_hull_meV_per_atom": 43}, "notes_on_the_results": {"notes": ["By their coarse meshes of k-points, the list's energies can be several meV off.", "The crystal lies 43 meV per atom above another structure of this formula, in space group P4/mbm.", "The magnetic order is undecided, since the lowest states are too close to rank with confidence. One of them has a net moment of 2.0 μB per formula unit, and the values are for another. Spins are opposed in all of the Fe–Fe pairs at 3.07 Å and in none at 3.24 Å. The spins form alternating (110) layers, 3.0 Å apart.", "This is the lowest state found from 14 collinear starts. The list's distances and energies, per Fe, are from rougher runs with fewer k-points, on the structure relaxed from parallel spins. With the two compared states relaxed and with the full k-points, this state lies 1.9 meV per Fe below parallel spins. The list leaves out further states, from +45 up."]}}